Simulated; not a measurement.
{"series": "Core levels after adsorption of H2O2 on α-cristobalite SiO₂(101)", "what_changes": "how the surface is ended", "about": "These values are gathered from the members' own records, and the series may have further members that aren't given here. A pair of members is compared in the methods that have both. The methods disagree on it if two put it in opposite orders, each by more than any stated margin, and it's otherwise too close to tell if one is within that margin. Signs are counted likewise. A percentage is null where the mean size is within the margin. Agreement between methods doesn't show that they're right.", "quantities": [{"quantity": "O 1s binding energy from the clean face's vacuum level, in eV", "methods_and_checks": ["Plane-wave PAW DFT in VASP 6.6.1, as the difference of total energies with and without a core hole, corrected on a surface for the hole's periodic images. Each functional takes the same structure, which r²SCAN+rVV10 in our DFT code relaxed, mostly from a learned potential's proposal. Each element's binding energies are tied to one measured line, so the functionals' agreement on their size shows little, and it's their changes between members that test them. The runs have a frozen core, and on our test molecules r²SCAN's 2p shifts of Al, Si, P and S were on average 6 to 7% larger than all-electron PySCF's, by up to 0.6 eV, and some metals' were off by as large a share or more. A small shift whose initial- and final-state parts nearly cancel can be off by a larger one. A member with unlike atoms of an element gives the sort that its note names. Unless the quantity names an element, that atom can be of another element from one member to the next, as the one that binds comes first. Outside metals each face has its own zero, its vacuum level, so a change of binding energy between faces includes that of their potentials, and spectra wouldn't show it as it stands. Members can differ in their site and coverage, and their own records have the known errors."], "members": [{"member": "α-cristobalite SiO₂(101) with 4.9 single silanols per nm²", "note": "1s of O in H2O2 (which has no bond to the surface), bonded to H and O; the mean of 1 at 540.28 and 1 at 540.87 in r²SCAN; its own record has a doubt; its sort is unchecked against measurements. At least one line's energy was slow to settle, probably as electrons drifted into a level that the hole pulls down, so every functional's value may include some or all of that transfer.", "HSE06": 540.7, "PBEsol": 540.65}, {"member": "α-cristobalite SiO₂(101) with 2.4 OSiMe₃ and 2.4 OH per nm²", "note": "1s of O in H2O2 (which has no bond to the surface), bonded to H and O; its own record has a doubt; its sort is unchecked against measurements. Its energy was slow to settle, probably as electrons drifted into a level that the hole pulls down, so every functional's value may include some or all of that transfer.", "HSE06": 538.54, "PBEsol": 538.41}]}, {"quantity": "shift from free H2O2's O bonded to H and O, in eV", "methods_and_checks": ["Plane-wave PAW DFT in VASP 6.6.1, as the difference of total energies with and without a core hole, corrected on a surface for the hole's periodic images. Each functional takes the same structure, which r²SCAN+rVV10 in our DFT code relaxed, mostly from a learned potential's proposal. Each element's binding energies are tied to one measured line, so the functionals' agreement on their size shows little, and it's their changes between members that test them. The runs have a frozen core, and on our test molecules r²SCAN's 2p shifts of Al, Si, P and S were on average 6 to 7% larger than all-electron PySCF's, by up to 0.6 eV, and some metals' were off by as large a share or more. A small shift whose initial- and final-state parts nearly cancel can be off by a larger one. A member with unlike atoms of an element gives the sort that its note names. Unless the quantity names an element, that atom can be of another element from one member to the next, as the one that binds comes first. Outside metals each face has its own zero, its vacuum level, so a change of binding energy between faces includes that of their potentials, and spectra wouldn't show it as it stands. Members can differ in their site and coverage, and their own records have the known errors."], "members": [{"member": "α-cristobalite SiO₂(101) with 4.9 single silanols per nm²", "note": "1s of O in H2O2 (which has no bond to the surface), bonded to H and O; the mean of 1 at -0.59 and 1 at -0.00 in r²SCAN; counted from free H2O2's O bonded to H and O; its own record has a doubt; its sort is unchecked against measurements. At least one line's energy was slow to settle, probably as electrons drifted into a level that the hole pulls down, so every functional's value may include some or all of that transfer.", "HSE06": -0.19, "PBEsol": -0.32}, {"member": "α-cristobalite SiO₂(101) with 2.4 OSiMe₃ and 2.4 OH per nm²", "note": "1s of O in H2O2 (which has no bond to the surface), bonded to H and O; counted from free H2O2's O bonded to H and O; its own record has a doubt; its sort is unchecked against measurements. Its energy was slow to settle, probably as electrons drifted into a level that the hole pulls down, so every functional's value may include some or all of that transfer.", "r²SCAN": -2.46, "HSE06": -2.35, "PBEsol": -2.56}]}]}